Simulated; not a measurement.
{"material": "amorphous Si₈₅B₁₅ oxide", "family": "silicate glasses and oxynitrides", "design": {"base": "Si", "second": "B", "second_percent": 15, "third": null, "third_percent": 0, "fourth": null, "fourth_percent": 0, "nitrogen": 0}, "nominal_atomic_percent": {"B": 5.13, "O": 65.81, "Si": 29.06}, "method": "One cell of this glass, which learned potentials quenched from the melt and DFT then relaxed. One cell's values scatter about the glass's. Springs kept the hot anions from pairing. So fast a quench leaves more disorder than a real glass has, and the composition may really crystallise or unmix. VASP then calculated the cells in r²SCAN+rVV10 at one k-point, without spin. A cell counts as relaxed if no force is over 0.15 eV/Å. A learned potential proposes how the ions follow a strain or a field, and directions in which it slides are pinned. That can leave one cell's modulus a fifth too high. The moduli are Voigt's averages, an upper bound. Neighbours are counted within 1.32 times the cation's usual distance to its three nearest anions, and their means are over the cations. The mean bond length averages each kind of bond's median. The formation energy is from the elements' crystals and molecules, whose runs had their own cutoff and k-meshes, with no correction. The electrons' responses are plain r²SCAN's. The spectrum is of independent electrons on a finer mesh, with the empty bands raised by HSE06's shift. Tauc's line is fitted where α is 30,000 to 200,000 per cm, and no gap is given where it ends well below the cells' lowest transitions. The index is at 633 nm, from ε∞ in a finite field, with that spectrum's dispersion.", "check_against_measurements": {"summary": "Against measurements on dense films and bulk glasses of oxides and oxynitrides, this method's mean error, and its root-mean-square error in a change, were: density 1% low and 5% (45 cases); Young's modulus 18% low and 21% (29 cases); index 1% high and 3% (34 cases); dielectric constant κ 3% low and 37% (76 cases); Tauc gap 13% low and 23% (31 cases, and 1 with no value). Over amorphous materials of all sorts, they were 1% high and 2% for 50 bond lengths, and 1% high and 13% for 53 coordination numbers. No formation energy or thermal conductivity was compared.", "properties": {"density": {"bar": "met", "least_change_taken_as_resolved": "12%"}, "Young's modulus": {"bar": "missed, with an error in a change of 21% (23% among films), against a bar of 11% and 64% for predicting no change", "least_change_taken_as_resolved": "26%"}, "refractive index": {"bar": "missed, with an error in a change of 4.1% among films, against a bar of 3.5% and 19% for predicting no change", "least_change_taken_as_resolved": "7%"}, "dielectric constant κ": {"bar": "missed, with an error in a change of 37% (45% among films), against a bar of 15% and 90% for predicting no change", "least_change_taken_as_resolved": "57%"}, "Tauc gap": {"bar": "missed, with an error in a change of 23%, against a bar of 9% and 39% for predicting no change", "least_change_taken_as_resolved": "26%"}, "mean bond length": {"bar": "missed, with an error in a change of 2.7% among films, against a bar of 2% and 22% for predicting no change", "least_change_taken_as_resolved": "4%"}, "mean coordination number": {"bar": "missed, with an error in a change of 13% (15% among films), against a bar of 10% and 69% for predicting no change", "least_change_taken_as_resolved": "17%"}}}, "atoms_in_the_cell": {"B": 6, "O": 67, "Si": 29}, "density_g_per_cm3": 2.231, "youngs_modulus_gpa": 59.192, "mean_coordination": 3.829, "mean_bond_length_angstrom": 1.585, "formation_energy_ev_per_atom": -2.913, "bulk_modulus_gpa": 36.755, "shear_modulus_gpa": 24.031, "failures": [], "structure_from_the_learned_potential": {"cubic_cell_side_angstrom": 11.336, "positions_angstrom": {"B": [[11.176, 1.24, 8.953], [3.647, 3.956, 9.444], [2.949, 8.902, 7.217], [10.321, 6.724, 11.067], [1.351, 0.838, 4.287], [3.214, 5.849, 11.056]], "O": [[4.552, 1.173, 2.803], [2.575, 5.362, 5.894], [10.464, 3.635, 0.617], [5.565, 10.754, 6.592], [0.739, 0.009, 3.391], [3.859, 8.225, 6.445], [7.864, 4.0, 0.767], [5.249, 6.747, 4.712], [2.196, 4.924, 3.373], [6.183, 1.788, 4.766], [1.843, 2.994, 6.673], [0.42, 6.408, 4.471], [0.722, 10.068, 1.052], [5.865, 6.825, 9.373], [9.541, 6.111, 0.665], [6.648, 11.02, 3.366], [6.92, 1.926, 2.047], [10.629, 9.654, 7.738], [2.255, 1.794, 3.861], [6.882, 8.401, 2.843], [1.061, 0.701, 5.612], [9.475, 9.976, 1.01], [9.29, 7.083, 4.109], [1.626, 8.566, 7.184], [4.773, 9.249, 4.188], [0.992, 1.084, 8.24], [5.393, 9.695, 1.324], [3.247, 4.549, 8.289], [3.424, 9.917, 8.011], [7.248, 9.328, 5.233], [6.566, 8.589, 7.645], [5.877, 4.236, 4.464], [11.026, 8.712, 5.345], [8.162, 10.644, 7.344], [4.422, 3.32, 6.3], [3.723, 4.671, 10.589], [8.785, 1.681, 0.085], [4.655, 5.377, 2.497], [5.044, 9.221, 10.204], [3.265, 3.23, 1.782], [8.474, 7.215, 8.765], [2.779, 7.404, 4.207], [2.608, 5.771, 0.938], [7.042, 10.894, 11.086], [2.316, 0.805, 1.44], [8.552, 4.891, 5.254], [9.039, 9.915, 9.757], [10.98, 8.369, 2.682], [9.99, 0.717, 8.527], [3.945, 2.622, 9.526], [9.468, 4.704, 2.813], [10.874, 7.939, 0.024], [5.254, 0.584, 8.782], [6.292, 2.339, 10.739], [7.596, 8.475, 0.253], [10.552, 6.12, 9.851], [3.428, 7.04, 10.41], [10.779, 7.045, 7.396], [11.041, 1.17, 1.302], [7.052, 3.405, 6.721], [11.21, 1.916, 10.136], [5.467, 7.215, 0.634], [3.33, 0.867, 6.955], [7.201, 5.877, 3.116], [9.201, 4.905, 7.795], [6.917, 5.979, 7.1], [4.567, 0.438, 11.165]], "Si": [[9.437, 10.553, 8.325], [1.803, 1.393, 6.881], [6.372, 8.365, 1.325], [5.461, 10.434, 11.231], [10.814, 9.043, 1.222], [5.029, 1.564, 10.069], [0.871, 0.167, 1.768], [9.784, 6.304, 8.44], [5.874, 3.137, 5.612], [6.906, 9.855, 6.717], [10.364, 2.081, 0.172], [3.048, 4.061, 6.749], [7.419, 2.439, 0.58], [0.031, 8.493, 6.918], [6.094, 1.187, 3.246], [7.952, 4.77, 6.739], [6.36, 9.532, 3.898], [3.187, 4.808, 2.119], [8.636, 5.642, 3.836], [5.72, 5.6, 3.675], [9.312, 4.606, 1.204], [6.945, 7.149, 8.22], [1.976, 6.019, 4.528], [10.785, 7.673, 4.129], [8.328, 9.878, 11.19], [3.112, 1.773, 2.46], [4.388, 11.183, 7.616], [4.95, 7.604, 10.451], [4.153, 7.923, 4.888]]}}, "structure_relaxed_by_dft": {"cubic_cell_side_angstrom": 11.325, "positions_angstrom": {"B": [[11.178, 1.24, 8.953], [3.656, 3.963, 9.431], [2.946, 8.89, 7.21], [10.308, 6.723, 11.055], [1.354, 0.83, 4.292], [3.201, 5.849, 11.045]], "O": [[4.559, 1.162, 2.79], [2.57, 5.371, 5.886], [10.461, 3.641, 0.622], [5.562, 10.744, 6.578], [0.741, 0.0, 3.394], [3.853, 8.211, 6.433], [7.859, 4.003, 0.766], [5.244, 6.732, 4.707], [2.191, 4.917, 3.372], [6.179, 1.776, 4.762], [1.839, 2.999, 6.669], [0.413, 6.411, 4.464], [0.72, 10.058, 1.048], [5.851, 6.819, 9.36], [9.519, 6.116, 0.661], [6.657, 11.001, 3.349], [6.924, 1.927, 2.048], [10.613, 9.635, 7.744], [2.267, 1.783, 3.865], [6.881, 8.383, 2.834], [1.07, 0.691, 5.619], [9.458, 9.975, 1.016], [9.271, 7.086, 4.12], [1.623, 8.55, 7.178], [4.777, 9.236, 4.179], [1.007, 1.091, 8.242], [5.374, 9.673, 1.329], [3.254, 4.561, 8.277], [3.426, 9.905, 8.003], [7.249, 9.311, 5.226], [6.561, 8.583, 7.638], [5.868, 4.22, 4.445], [11.013, 8.715, 5.343], [8.155, 10.641, 7.333], [4.411, 3.323, 6.283], [3.717, 4.669, 10.584], [8.786, 1.681, 0.091], [4.646, 5.376, 2.485], [5.031, 9.216, 10.198], [3.266, 3.223, 1.784], [8.464, 7.203, 8.76], [2.777, 7.401, 4.186], [2.591, 5.764, 0.938], [7.023, 10.892, 11.097], [2.319, 0.796, 1.441], [8.535, 4.885, 5.248], [9.019, 9.916, 9.75], [10.961, 8.365, 2.679], [9.991, 0.719, 8.52], [3.962, 2.628, 9.502], [9.47, 4.707, 2.816], [10.858, 7.94, 0.019], [5.256, 0.573, 8.779], [6.295, 2.331, 10.729], [7.585, 8.467, 0.244], [10.542, 6.111, 9.841], [3.412, 7.042, 10.399], [10.763, 7.033, 7.381], [11.035, 1.176, 1.318], [7.039, 3.395, 6.717], [11.208, 1.909, 10.14], [5.46, 7.197, 0.626], [3.337, 0.871, 6.948], [7.195, 5.867, 3.104], [9.189, 4.89, 7.793], [6.908, 5.973, 7.088], [4.55, 0.446, 11.157]], "Si": [[9.427, 10.55, 8.319], [1.809, 1.398, 6.881], [6.363, 8.346, 1.319], [5.44, 10.427, 11.232], [10.797, 9.039, 1.219], [5.029, 1.564, 10.058], [0.872, 0.164, 1.772], [9.775, 6.291, 8.431], [5.864, 3.128, 5.602], [6.904, 9.846, 6.708], [10.364, 2.085, 0.183], [3.043, 4.07, 6.74], [7.419, 2.44, 0.581], [0.031, 8.483, 6.916], [6.099, 1.178, 3.24], [7.94, 4.758, 6.736], [6.365, 9.516, 3.888], [3.179, 4.802, 2.115], [8.627, 5.642, 3.834], [5.714, 5.588, 3.663], [9.305, 4.612, 1.206], [6.936, 7.141, 8.212], [1.97, 6.02, 4.518], [10.767, 7.677, 4.127], [8.312, 9.877, 11.183], [3.118, 1.765, 2.461], [4.389, 11.171, 7.608], [4.935, 7.599, 10.437], [4.151, 7.911, 4.878]]}}, "run_times": ["melt and quench on the learned potential PET-MAD-S 1.6, 2 runs (102 atoms): 2,970 to 3,012 s each on 4 vCPUs (Intel Xeon).", "r²SCAN+rVV10 relaxation in VASP, 6 runs (97 to 102 atoms): 236 to 452 s each on 16 vCPUs (AMD EPYC, Intel Xeon).", "r²SCAN response to a field in VASP, 4 runs (97 to 102 atoms): 976 to 2,209 s each on 16 vCPUs (AMD EPYC).", "r²SCAN response to a field in VASP (again, by damped steps, as the Born charges had missed their sum rule), 4 runs (97 to 102 atoms): 1,609 to 3,538 s each on 16 vCPUs (AMD EPYC, Intel Xeon).", "r²SCAN+rVV10 force constants in VASP, 4 runs (97 to 102 atoms): 440 to 797 s each on 16 vCPUs (AMD EPYC, Intel Xeon).", "r²SCAN+rVV10 elastic constants in VASP, 6 runs (97 to 102 atoms): 804 to 1,221 s each on 16 vCPUs (AMD EPYC, Intel Xeon).", "HSE06 levels in VASP, 4 runs (97 to 102 atoms): 103 to 170 s each on 16 vCPUs (AMD EPYC, Intel Xeon).", "r²SCAN optical spectrum in VASP, 4 runs (97 to 102 atoms): 364 to 620 s each on 16 vCPUs (AMD EPYC).", "melt and quench on the learned potential PET-MAD-S 1.6 (with VASP's single points, to correct its pressure), 4 runs (97 to 102 atoms): 2,689 to 2,757 s each on 4 vCPUs (Intel Xeon)."]}